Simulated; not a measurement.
{"formula": "CdGaAsS", "space_group": "R3m", "property": "Pockels effect", "method": {"name": "r²SCAN perturbation theory for χ⁽²⁾, the Raman tensors, the Born charges and the vibrations at Γ, in a clamped cell at 0 K and at low optical frequency", "program": "The DFT code, with our own scripts for combining those by Veithen, Gonze and Ghosez's formula", "known_error": "In our tests on three crystals whose gaps in r²SCAN are under 1.5 eV, CdSe's r was 0.9 times the measured one, GaAs's 1.4 times, and CuCl's had the wrong sign."}, "notes": ["r is in Voigt's notation, with x along a and z along c. Symmetry gives the entries that aren't listed, and all change sign in the inverted crystal.", "Each largest value is over all polarisations of the light and directions of the field. The field's sense, which isn't given, is the one that makes r positive, and its parts' signs follow that.", "A field E changes the refractive index n by −n³rE/2."], "structure": {"cell": {"a": 4.05, "c": 20.212}, "sites": [["Cd", "3a", 0, 0, 0], ["Ga", "3a", 0, 0, 0.4996], ["As", "3a", 0, 0, 0.8709], ["S", "3a", 0, 0, 0.3844]], "relaxed_in": "r²SCAN", "starting_structure": "a calculated one, made by putting other elements into a structure from the Materials Project or the Crystallography Open Database and relaxing it with the learned potential PET-OMat"}, "values": {"largest_r_pm_per_V": 3.04, "largest_n3r_pm_per_V": 66.6, "largest_n3r_over_the_permittivity_along_the_field_pm_per_V": 5.9, "of_the_largest_r": {"light_polarised": "along c", "field": "along c", "electrons_part_pm_per_V": 3.44, "ions_part_pm_per_V": -0.4, "clamped_permittivity_along_the_field": 11.3, "vibrations_that_give_most": [{"frequency_cm-1": 225, "part_pm_per_V": -0.29, "kinetic_energy": "70% on As and 23% on Ga"}, {"frequency_cm-1": 170, "part_pm_per_V": -0.2, "kinetic_energy": "56% on Cd and 32% on Ga"}, {"frequency_cm-1": 312, "part_pm_per_V": 0.09, "kinetic_energy": "78% on S and 21% on Ga"}]}, "r_pm_per_V": {"r33": 3.04, "r22": -1.58, "r51": -1.44, "r13": -1.24}, "electrons_parts_pm_per_V": {"r33": 3.44, "r22": -2.5, "r51": -1.51, "r13": -1.35}, "ions_parts_pm_per_V": {"r33": -0.4, "r22": 0.92, "r51": 0.07, "r13": 0.11}, "refractive_indices_for_light_polarised": {"across c": 2.957, "along c": 2.798}}, "ground_state": {"method": "r²SCAN", "program": "dft", "energy_above_hull_meV_per_atom": 12, "magnetic_order": "none"}, "notes_on_the_results": {"notes": ["The electrons' response keeps r²SCAN's own gap, which is about 1.0 eV on its k-mesh, though a mesh can miss the band edges. The cell is clamped, as above its acoustic resonances, so the part that a piezoelectric strain adds is left out.", "The product n³r is largest for about the same light and field as r.", "The ratio of n³r to the clamped permittivity along the field is largest for about the same light and field as r.", "The remaining notes are on the crystal's structure and ground state.", "At its size, the gap in r²SCAN is typically 20 to 40% too narrow, by our tests, and can be under half the real one."]}, "run_times": {"this_property": ["r²SCAN DFPT Raman tensors and χ⁽²⁾ with their ground state (4 atoms, 6×6×6 k-mesh, 12×12×12 k-mesh for the density and further k-points of its own for the field's response): 2.2 min on 16 vCPUs (AMD EPYC).", "r²SCAN DFPT Γ-point phonons, permittivity and Born charges with their ground state (4 atoms, 256 k-points, further k-points of its own for the field's response): 25 s on 16 vCPUs (AMD EPYC).", "Together these used 42 vCPU-minutes."]}}